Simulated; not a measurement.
{"material": "amorphous SiO₂/largely crystalline HfO₂ with an oxide layer of 75% Be and 25% Mg", "family": "dipole layers between amorphous silica and largely crystalline hafnia", "design": {"dopant": "Be", "codopant": "Mg", "share": 25}, "added_cations_1e14_per_cm2": {"Be": 5.44, "Mg": 1.81}, "method": "Learned potentials made this structure. NEP89 quenched the two films, and PET-MAD relaxed them, and then, with every mass set to 25 u, melted the middle of the stack at 5000 K, held it at 3200 K for 4.5 ps, cooled it to 1400 K in 9 ps and then to 100 K, and relaxed it. r²SCAN at 500 eV (PAW, Γ point, dipole correction) then relaxed it for up to 12 steps, towards 0.12 eV/Å. Atoms tagged 0 stayed where the potentials put them, and those tagged 2 moved as one body. The undoped stacks' and crystalline oxides' values were calculated beforehand in the DFT code, with the same PAW files. A threshold shift is the vacuum step of a blank, which is the same stack with a layer of HfO₂, less this stack's.", "check_against_measurements": "This method missed its check: for six elements, differences between mean shifts were 0.32 V off, where 0.25 was allowed and predicting no change gives 0.44. That supports a large change's direction, and not its size. The other quantities are unchecked. No measured shift was compared for Be.", "limits": "There is no silicon channel, gate metal or fixed charge, and the layer was put at the interface by hand. The potentials have no explicit long-range electrostatics. PET-MAD's energies favour large dipoles more than r²SCAN's do, so it probably exaggerates differences between layers. The slab's free faces can set its gap. The melt's height is fixed by an assumed volume for each oxide, which the added thickness mostly repeats.", "note": "This is one small glass. Its step scatters from glass to glass by 0.6 to 1.2 V, depending on the layer, so only the mean of many is a prediction. A state's shares are as the DFT code divides it among the atoms, and another division would give other shares.", "zero_of_the_shifts": "The blank only adds HfO₂ to HfO₂, which should shift nothing, yet its vacuum step lies 0.26 ± 0.05 V from that of the stack with no layer, for an unknown cause. So the zero of these shifts is unsure by about that much, and those from the blank were mostly more negative than the measured ones.", "threshold_shift_of_all_cells_V": {"mean": 0.016, "standard_error": 0.08, "cells": 127, "mean_from_the_stack_with_no_layer": 0.277}, "r2SCAN": {"vacuum_step_hafnia_less_silica_eV": -1.567, "slab_gap_eV": 4.169, "highest_filled_state_shares": {"Si": 0.04, "O": 0.94, "Hf": 0.0, "Be": 0.0, "Mg": 0.02}, "lowest_empty_state_shares": {"Si": 0.0, "O": 0.4, "Hf": 0.6, "Be": 0.0, "Mg": 0.0}, "threshold_shift_V": 0.716, "largest_force_left_eV_per_angstrom": 0.06, "dopants": {"Be": {"effective_coordination_number": 3.32, "oxygen_bond_angstrom": 1.566, "share_of_its_oxygens_on_Si": 0.43, "share_of_its_oxygens_on_Hf": 0.57}, "Mg": {"effective_coordination_number": 4.66, "oxygen_bond_angstrom": 2.053, "share_of_its_oxygens_on_Si": 0.5, "share_of_its_oxygens_on_Hf": 0.38}}, "Si_O_Si_bridges": 44, "oxygens_on_one_Si": 8, "O_O_bonds": 0}, "structure_from_the_learned_potentials": {"cell_angstrom": [10.5, 10.5, 28.0], "elements": "Si O Si O O O O O O Si O O O O Si Si O Si O Si O O O O Si O Si Si O O Si O O Si Si Si O O O Si O Si O O O Si Si Si Si O O O O O O O O O O O Si Si O O Si O O Si O O O O O O O Hf Hf O O Hf O O O Hf O O Hf O Hf O O Hf O Hf O O Hf Hf O O Hf O O Hf O O O O Hf Hf Hf O O O O O Hf O Hf O O O O O O O O Hf Hf O O O Hf Hf Hf O O O O O O Hf Hf O Be Be O O Be Be O O Mg Mg O O O Be O Be", "tags": "0001010000110101000111100111100111110110010100100001100100011101111000111121211111212121212121111122121121212222111221222221121112212212122212221111111111111111", "positions_angstrom": [[9.522, 5.212, 6.563], [1.116, 10.161, 7.774], [8.882, 2.516, 6.557], [2.542, 8.98, 12.033], [2.77, 6.05, 5.731], [8.246, 3.16, 12.537], [8.828, 3.955, 5.78], [6.67, 3.954, 9.129], [2.35, 8.626, 5.849], [1.227, 9.735, 6.184], [9.621, 7.891, 13.293], [1.385, 6.674, 12.495], [7.623, 1.512, 6.29], [4.188, 8.364, 10.123], [9.323, 7.994, 6.503], [3.405, 4.449, 9.297], [2.025, 3.406, 5.469], [4.542, 7.228, 9.014], [2.175, 1.933, 7.519], [2.734, 9.096, 10.413], [8.622, 1.339, 10.594], [0.879, 1.888, 9.704], [2.518, 2.173, 11.796], [5.944, 7.46, 8.195], [6.15, 8.318, 6.815], [4.715, 1.158, 15.336], [10.296, 6.875, 12.242], [10.414, 8.147, 9.534], [2.696, 0.068, 9.685], [8.635, 5.38, 7.931], [1.447, 2.0, 6.062], [7.017, 9.804, 10.645], [6.232, 2.223, 11.061], [6.515, 9.939, 12.2], [9.356, 4.111, 11.833], [1.472, 2.898, 10.87], [1.71, 0.561, 5.341], [4.261, 3.113, 9.582], [5.02, 0.031, 12.575], [3.375, 7.465, 6.299], [9.518, 6.581, 5.721], [7.642, 1.866, 11.791], [7.717, 8.217, 6.395], [4.33, 5.751, 9.645], [3.365, 7.484, 7.925], [2.111, 4.739, 6.445], [2.378, 7.815, 13.219], [8.258, 4.146, 8.906], [6.875, 0.624, 7.456], [3.033, 4.495, 7.74], [9.944, 7.774, 8.009], [7.455, 0.637, 12.828], [0.277, 3.405, 11.851], [5.924, 9.937, 6.908], [8.842, 2.826, 8.154], [9.694, 9.518, 10.035], [4.935, 7.755, 5.844], [0.576, 4.932, 6.943], [10.242, 9.147, 5.815], [1.505, 8.258, 9.733], [8.36, 10.39, 9.896], [5.786, 2.671, 9.566], [5.98, 1.523, 8.448], [9.946, 7.063, 10.66], [4.368, 0.128, 14.067], [8.94, 4.394, 10.315], [9.355, 5.527, 12.639], [1.67, 0.915, 8.672], [10.326, 1.927, 6.185], [8.086, 10.448, 8.301], [2.065, 4.262, 10.17], [4.877, 9.296, 14.853], [2.525, 1.436, 16.74], [8.429, 6.667, 15.563], [1.432, 4.634, 22.654], [1.375, 10.356, 17.321], [8.438, 6.079, 21.124], [10.114, 1.136, 17.07], [6.94, 8.912, 16.682], [10.244, 7.728, 18.498], [10.161, 9.141, 16.784], [1.464, 1.037, 18.989], [6.68, 2.243, 20.648], [10.129, 2.577, 18.511], [1.426, 2.19, 22.592], [4.952, 6.393, 19.033], [3.181, 3.486, 22.231], [1.367, 6.336, 19.067], [6.682, 3.493, 22.235], [1.426, 3.605, 18.81], [4.935, 9.885, 22.651], [3.133, 2.422, 18.446], [10.179, 7.486, 20.633], [3.276, 7.9, 18.527], [8.426, 1.093, 19.018], [6.076, 6.95, 14.622], [8.511, 10.349, 17.406], [5.189, 10.201, 16.872], [6.685, 10.213, 20.838], [8.438, 9.891, 22.649], [6.649, 2.493, 18.419], [3.185, 4.957, 20.839], [6.507, 6.434, 17.112], [6.729, 7.758, 18.597], [10.182, 10.212, 20.827], [4.873, 3.611, 18.673], [3.18, 2.236, 20.643], [10.181, 4.079, 16.979], [4.936, 0.828, 21.129], [10.185, 8.74, 22.217], [1.433, 0.824, 21.116], [10.174, 2.24, 20.637], [5.113, 8.915, 18.573], [3.088, 3.93, 16.879], [8.526, 6.321, 18.816], [8.434, 2.198, 22.6], [4.936, 6.076, 21.127], [0.138, 6.586, 16.875], [3.187, 8.738, 22.221], [6.696, 7.491, 20.642], [3.189, 7.484, 20.638], [3.187, 10.209, 20.83], [4.929, 4.637, 22.659], [3.928, 7.223, 13.465], [1.412, 8.863, 18.746], [1.435, 7.443, 22.586], [4.827, 1.091, 18.63], [1.458, 5.152, 17.462], [8.409, 5.141, 17.131], [8.445, 7.447, 22.599], [6.684, 4.964, 20.845], [6.591, 8.491, 12.869], [8.433, 0.832, 21.122], [1.434, 6.071, 21.12], [4.89, 5.122, 17.31], [4.928, 2.194, 22.604], [8.39, 3.601, 18.693], [4.94, 7.444, 22.597], [8.434, 4.641, 22.656], [10.184, 4.958, 20.835], [8.487, 8.887, 18.801], [6.69, 8.741, 22.227], [10.181, 3.487, 22.227], [1.436, 9.885, 22.642], [2.593, 1.999, 13.247], [6.981, 7.284, 15.877], [1.671, 8.217, 14.584], [2.772, 2.928, 14.462], [3.403, 3.967, 15.293], [3.104, 1.623, 15.304], [3.221, 9.455, 17.105], [3.167, 6.447, 17.177], [10.362, 7.762, 15.22], [7.868, 7.068, 13.626], [2.815, 0.585, 13.981], [4.478, 5.01, 15.208], [6.703, 3.968, 16.918], [5.356, 8.133, 13.865], [6.868, 1.0, 17.002], [4.712, 6.231, 14.401]]}, "structure_after_r2SCAN": {"cell_angstrom": [10.5, 10.5, 28.0], "elements": "Si O Si O O O O O O Si O O O O Si Si O Si O Si O O O O Si O Si Si O O Si O O Si Si Si O O O Si O Si O O O Si Si Si Si O O O O O O O O O O O Si Si O O Si O O Si O O O O O O O Hf Hf O O Hf O O O Hf O O Hf O Hf O O Hf O Hf O O Hf Hf O O Hf O O Hf O O O O Hf Hf Hf O O O O O Hf O Hf O O O O O O O O Hf Hf O O O Hf Hf Hf O O O O O O Hf Hf O Be Be O O Be Be O O Mg Mg O O O Be O Be", "tags": "0001010000110101000111100111100111110110010100100001100100011101111000111121211111212121212121111122121121212222111221222221121112212212122212221111111111111111", "positions_angstrom": [[9.522, 5.212, 6.563], [1.116, 10.161, 7.774], [8.882, 2.516, 6.557], [2.527, 8.929, 12.006], [2.77, 6.05, 5.731], [8.252, 3.097, 12.559], [8.828, 3.955, 5.78], [6.67, 3.954, 9.129], [2.35, 8.626, 5.849], [1.227, 9.735, 6.184], [9.589, 7.846, 13.211], [1.362, 6.608, 12.438], [7.623, 1.512, 6.29], [4.199, 8.376, 10.111], [9.323, 7.994, 6.503], [3.397, 4.449, 9.297], [2.025, 3.406, 5.469], [4.542, 7.228, 9.014], [2.175, 1.933, 7.519], [2.731, 9.08, 10.392], [8.627, 1.313, 10.606], [0.845, 1.882, 9.678], [2.53, 2.131, 11.709], [5.944, 7.46, 8.195], [6.15, 8.318, 6.815], [4.682, 1.058, 15.224], [10.28, 6.825, 12.18], [10.419, 8.134, 9.522], [2.685, 0.06, 9.686], [8.635, 5.38, 7.931], [1.447, 2.0, 6.062], [7.032, 9.77, 10.596], [6.237, 2.213, 11.058], [6.505, 9.875, 12.135], [9.35, 4.044, 11.832], [1.46, 2.881, 10.838], [1.71, 0.561, 5.341], [4.262, 3.121, 9.584], [5.008, -0.028, 12.47], [3.375, 7.465, 6.299], [9.518, 6.581, 5.721], [7.631, 1.819, 11.794], [7.717, 8.217, 6.395], [4.312, 5.757, 9.656], [3.365, 7.484, 7.925], [2.111, 4.739, 6.445], [2.36, 7.742, 13.159], [8.258, 4.146, 8.906], [6.875, 0.624, 7.456], [3.033, 4.495, 7.74], [9.944, 7.774, 8.009], [7.433, 0.565, 12.806], [0.278, 3.352, 11.853], [5.924, 9.937, 6.908], [8.842, 2.826, 8.154], [9.717, 9.507, 10.038], [4.935, 7.755, 5.844], [0.576, 4.932, 6.943], [10.242, 9.147, 5.815], [1.511, 8.231, 9.714], [8.382, 10.374, 9.884], [5.786, 2.671, 9.564], [5.98, 1.523, 8.448], [9.931, 7.02, 10.607], [4.342, 0.039, 13.953], [8.933, 4.35, 10.324], [9.354, 5.477, 12.603], [1.67, 0.915, 8.672], [10.326, 1.927, 6.185], [8.086, 10.448, 8.301], [2.042, 4.255, 10.153], [4.845, 9.191, 14.716], [2.488, 1.266, 16.599], [8.411, 6.496, 15.415], [1.421, 4.439, 22.491], [1.36, 10.159, 17.161], [8.426, 5.884, 20.961], [10.1, 0.948, 16.91], [6.922, 8.724, 16.52], [10.23, 7.541, 18.341], [10.14, 8.95, 16.652], [1.447, 0.846, 18.83], [6.669, 2.048, 20.485], [10.126, 2.385, 18.345], [1.414, 1.995, 22.428], [4.942, 6.206, 18.873], [3.17, 3.291, 22.067], [1.35, 6.143, 18.903], [6.671, 3.298, 22.072], [1.42, 3.421, 18.648], [4.924, 9.69, 22.488], [3.124, 2.234, 18.302], [10.168, 7.291, 20.47], [3.265, 7.718, 18.37], [8.421, 0.913, 18.855], [6.052, 6.828, 14.488], [8.496, 10.169, 17.244], [5.173, 10.03, 16.742], [6.674, 10.018, 20.674], [8.427, 9.696, 22.485], [6.646, 2.312, 18.275], [3.174, 4.762, 20.676], [6.497, 6.249, 16.958], [6.726, 7.578, 18.442], [10.171, 10.017, 20.664], [4.874, 3.424, 18.538], [3.169, 2.041, 20.48], [10.17, 3.889, 16.829], [4.924, 0.632, 20.965], [10.174, 8.545, 22.054], [1.422, 0.629, 20.953], [10.163, 2.045, 20.474], [5.11, 8.73, 18.418], [3.11, 3.752, 16.747], [8.518, 6.136, 18.651], [8.422, 2.003, 22.437], [4.924, 5.88, 20.964], [0.132, 6.396, 16.715], [3.176, 8.543, 22.058], [6.684, 7.296, 20.479], [3.178, 7.289, 20.475], [3.176, 10.014, 20.667], [4.918, 4.442, 22.496], [3.899, 7.118, 13.37], [1.398, 8.673, 18.585], [1.424, 7.248, 22.423], [4.806, 0.9, 18.497], [1.451, 4.963, 17.306], [8.401, 4.95, 16.975], [8.434, 7.252, 22.436], [6.673, 4.769, 20.682], [6.568, 8.413, 12.773], [8.422, 0.636, 20.959], [1.423, 5.876, 20.957], [4.897, 4.934, 17.176], [4.917, 1.998, 22.441], [8.383, 3.423, 18.54], [4.929, 7.249, 22.434], [8.423, 4.446, 22.492], [10.173, 4.763, 20.671], [8.472, 8.71, 18.648], [6.679, 8.546, 22.064], [10.17, 3.292, 22.063], [1.425, 9.69, 22.478], [2.56, 1.903, 13.15], [6.973, 7.122, 15.746], [1.649, 8.15, 14.521], [2.713, 2.822, 14.36], [3.41, 3.827, 15.172], [3.063, 1.506, 15.185], [3.214, 9.279, 16.968], [3.16, 6.273, 17.02], [10.341, 7.617, 15.109], [7.847, 6.956, 13.498], [2.787, 0.486, 13.861], [4.486, 4.86, 15.06], [6.698, 3.78, 16.772], [5.332, 8.02, 13.749], [6.842, 0.815, 16.869], [4.694, 6.099, 14.27]]}, "run_times": ["melt and quench of 2 cells with the learned potential PET-MAD, 64 runs (160 atoms): 1,995 to 9,053 s each on 4 vCPUs (AMD EPYC, Intel Xeon).", "r²SCAN relaxation, 128 runs (160 atoms): 138 to 1,126 s each on 16 vCPUs (AMD EPYC, Intel Xeon).", "HSE06 single point, 4 runs (160 atoms): 583 to 738 s each on 16 vCPUs (Intel Xeon)."]}